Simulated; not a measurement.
{"formula": "LaPTe", "space_group": "Pnma", "property": "refractive index and optical absorption", "method": {"name": "r²SCAN+rVV10 by independent particles, moved to HSE06's gap, without excitons, local fields, phonons or spin–orbit coupling", "program": "dft", "known_error": "In our tests on 54 crystals with direct gaps over 1.2 eV, it missed the refractive index measured below the gap by 3% on average, while Abbe numbers were about a quarter too high, and absorption near the edge was often only half the measured."}, "notes": ["If p, d or f levels of Te form a band edge, spin–orbit coupling mixes them, which can brighten a weak or forbidden transition, though not one that parity forbids, and can shrink the spread between polarisations. r²SCAN+rVV10 misplaces the f levels of La, so the transitions from or to them are unreliable.", "The onsets share the error of HSE06's gap. In our tests on 150 semiconductors to which it gave 1 to 4 eV, HSE06 missed the measured gap by 0.3 eV on average, and was up to about 1 eV too narrow in ionic ones.", "Coordinates of k are in the reciprocal axes of the conventional cell.", "The remaining notes are on the crystal's structure and ground state.", "Without spin–orbit coupling, a narrow gap in r²SCAN+rVV10 of a compound of Sb, Te, Hg or Tl can be too wide as well as too narrow."], "caution": "Some of these results are doubtful; see the notes after them.", "values": {"refractive_index_at_long_wavelengths": 3.33, "electronic_permittivity": 11.1, "refractive_index_at_589_nm": 3.68, "refractive_index_at_589_nm_by_polarisation": {"along a": 3.74, "along b": 3.81, "along c": 3.5}, "birefringence_at_long_wavelengths": 0.154, "birefringence_at_589_nm": 0.316, "abbe_number": null, "onset_of_direct_absorption_at_1_per_μm_eV": 1.28, "onset_above_band_gap_eV": 0.28, "onset_of_direct_absorption_at_10_per_μm_eV": 1.72, "direct_absorption_at_589_nm_per_μm": 14, "efficiency_of_an_ideal_solar_cell_0.5_μm_thick_by_direct_absorption_percent": 23.7}, "structure": {"cell": {"a": 6.116, "b": 5.981, "c": 18.394}, "sites": [["La", "4c", 0.0194, 0.25, 0.1192], ["La", "4c", 0.4775, 0.25, 0.863], ["P", "8d", 0.176, 0.0584, 0.5035], ["Te", "4c", 0.0183, 0.25, 0.3088], ["Te", "4c", 0.4807, 0.25, 0.6796]], "relaxed_in": "r²SCAN+rVV10", "starting_structure": "a calculated one from the Alexandria database"}, "ground_state": {"method": "r²SCAN+rVV10", "program": "dft", "energy_above_hull_meV_per_atom": 15, "magnetic_order": "none"}, "notes_on_the_results": {"notes": ["Every transition is moved up by 0.38 eV, which makes the least direct gap 1.14 eV, as in HSE06. The band gap in HSE06 is 1.00 eV, and without phonons nothing is absorbed between the two.", "The transition across r²SCAN+rVV10's least direct gap, at a point near k = (0.45, 0, 0), is forbidden or nearly so: its Kane energy 2|p|²/m is under 0.01 eV. The first transition at that point whose mean Kane energy is 1 eV or more lies 1.63 eV higher.", "Some polarisation reaches 1 per μm at 1.25 eV, and at 1.47 eV all of them do, a spread of 0.21 eV. By axis, it is first reached at 1.47 eV along a, 1.30 eV along b and 1.25 eV along c.", "Up to 8 eV, the mean ε₂, smoothed by 0.1 eV, has a peak of 14 at 4.2 eV.", "Light of 589 nm lies above the direct gap, so the index there is the real part of a complex one, which we haven't tested and which can change fast with the wavelength. The mean index rises by 0.1041 from 656 to 486 nm, for an Abbe number of 25.7, which doesn't count, since the crystal absorbs at or near those wavelengths.", "Sunlight (AM1.5G) offers 48.3 mA/cm² above the band gap of 1.00 eV, of which a film 500 nm thick on a mirror, with no reflection at its front, absorbs 36.6 by direct transitions. With only the radiative loss of a perfect absorber with that gap, a film's efficiency would be 23.7%.", "Spin–orbit coupling, which is left out, narrows the least direct gap by 0.29 eV, and may move the onsets by as much.", "The remaining notes are on the crystal's structure and ground state.", "Learned potentials relaxed some other structures of this formula and put them higher, and DFT didn't calculate them, so one may still be lower."]}, "run_times": {"this_property": ["HSE06 single point with band energies (24 atoms, 18 k-points, bands at 8 k-points): 40 s on 32 vCPUs (AMD EPYC).", "r²SCAN+rVV10 single point with independent-particle optics (24 atoms, 50 k-points, 343 bands, k·p interpolation between the k-points): 94 s on 16 vCPUs (AMD EPYC).", "r²SCAN+rVV10 single point with independent-particle optics (24 atoms, 50 k-points, 1 k-point for the optics, 133 empty bands): 40 s on 16 vCPUs (AMD EPYC).", "Together these used 57 vCPU-minutes."]}}